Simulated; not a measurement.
{"formula": "LiMnPa2Se6", "space_group": "R3", "property": "effective masses", "method": {"name": "r²SCAN+rVV10 without spin–orbit coupling or phonons, as the bare bands' conductivity masses, averaged over each edge's carriers at 300 K", "program": "The DFT code and BoltzTraP2 26.3.1"}, "notes": ["A carrier's mass is the harmonic mean over directions.", "The distance to the next band is the least at one k-point, among the states within 0.1 eV of the edge.", "The moments are held in their order, which a real crystal may have lost at 300 K. Another order, even of nearly the same energy, can halve or double a heavy mass.", "Values are capped at 50 mₑ. A heavier mass is only rough, and the interpolation's noise can make it far too light.", "In reality an actinide's 5f bands are much changed by spin–orbit coupling and by correlation, which are left out, so the figures for any edge that is made of them are only a rough guide.", "The remaining notes are on the crystal's structure and ground state.", "Few compounds of Pa have been made, so a missing competing phase is likelier than usual.", "A partly filled 5f shell has several states in r²SCAN, and a calculation can end in one that is up to 0.1 eV per atom above the lowest, with another gap and another ranking of the magnetic orders.", "r²SCAN puts the filled 5f levels of protactinium too high and the empty ones too low, so the real gap may be much wider than r²SCAN's.", "The ground state's band edges weren't searched for again with spin–orbit coupling, so its gap with that may be too wide. The ground state's two gaps alone don't show whether spin–orbit coupling has inverted the bands.", "With spin–orbit coupling a gap in r²SCAN+rVV10 is usually too narrow, unless the bands are inverted, so it needn't be nearer the real one than the gap without.", "r²SCAN+rVV10 can choose the wrong magnetic order, or give one to a crystal that really has none."], "caution": "Some of these results are doubtful; see the notes after them.", "values": {"electron_mass_mₑ": "over 50", "electron_masses_by_direction_mₑ": {"in the ab plane": "over 50", "along c": "over 50"}, "electron_density_of_states_mass_mₑ": 34, "effective_density_of_conduction_states_at_300_K_per_cm3": 5.1e+21, "distance_to_the_next_conduction_band_of_its_spin_eV": 0.0, "hole_mass_mₑ": "over 50", "hole_masses_by_direction_mₑ": {"in the ab plane": "over 50", "along c": "over 50"}, "hole_density_of_states_mass_mₑ": 23, "effective_density_of_valence_states_at_300_K_per_cm3": 2.7e+21, "distance_to_the_next_valence_band_of_its_spin_eV": 0.91}, "structure": {"cell": {"a": 6.868, "c": 19.192}, "sites": [["Li", "3a", 0, 0, 0], ["Mn", "3a", 0, 0, 0.4895], ["Pa", "3a", 0, 0, 0.3068], ["Pa", "3a", 0, 0, 0.8114], ["Se", "9b", -0.0034, 0.3579, 0.2331], ["Se", "9b", 0.0163, 0.6683, 0.0687]], "relaxed_in": "r²SCAN+rVV10", "starting_structure": "a calculated one from the Alexandria database"}, "ground_state": {"method": "r²SCAN+rVV10", "program": "dft", "energy_above_hull_meV_per_atom": 83, "magnetic_order": "antiferromagnetic"}, "notes_on_the_results": {"notes": ["Spin–orbit coupling, which is left out, takes much of r²SCAN+rVV10's gap, so the real masses may be far from these, and even several times lighter.", "Electrons: 190 mₑ in the ab plane and 1800 along c, with a harmonic mean of 270. Their density-of-states mass, with all bands and valleys, is 34.4 mₑ. Two bands of one spin meet at the edge, to within 5 meV.", "Holes: 380 mₑ in the ab plane and 6000 along c, with a harmonic mean of 550. Their density-of-states mass, with all bands and valleys, is 22.5 mₑ. At the edge's own wavevector, the next band of its spin lies 0.94 eV lower. Among the states within 0.1 eV of the edge, that vertical distance falls to about 0.91 eV.", "The gap of these bands, 0.36 eV, is well under HSE06's, 1.99, so their edges may be other states than the real ones, or have other shapes.", "The real crystal may be a metal, without these band edges.", "The magnetic cell is twice as large as the crystal's primitive cell. That folds the bands, so the next band can be the same one, brought from another wavevector.", "A check of the slopes at some points suggests that the interpolation makes the electrons about 9% too heavy.", "The remaining notes are on the crystal's structure and ground state.", "The ground state's moments on protactinium are the spins alone, without the orbital moments that spin–orbit coupling brings. The real moments on protactinium, and their order, may be quite different, or they may vanish."], "on_the_method": {"known_error": "We have no test on magnets or on bands as narrow as its electrons' and holes', whose masses depend strongly on the functional, and whose real carriers often hop as small polarons."}}, "run_times": {"this_property": ["r²SCAN+rVV10 single point with band energies, 4 runs (20 atoms, 98 k-points, spin-polarised): from 38 s (bands at 20 k-points) to 10 min (bands at 320 k-points) on 16 vCPUs (Intel Xeon), summing to 20 min.", "BoltzTraP2, band interpolation and Boltzmann transport (20 atoms, 30 bands, 20 irreducible k-points): 6 s on 4 vCPUs (AMD EPYC).", "Together these used 5.3 vCPU-hours."]}}